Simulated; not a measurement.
{"property": "core-level binding energies and their shifts (XPS)", "molecule": "SiMe2Cl2", "molecule_name": "dichlorodimethylsilane", "structure_from": "One conformer of a single free molecule, which r²SCAN+rVV10 in our DFT code relaxed from the learned potential OrbMol's. Some such vapours are largely dimers, and some of these compounds may never have been made.", "series": ["Core levels of the methylchlorosilanes, as free molecules, changing the number of Cl"], "definition": "A binding energy is the energy that takes one electron out of that atom's core shell, with the other electrons relaxed and the nuclei held, as in the main line of an X-ray photoelectron spectrum (XPS). It counts from the vacuum level. A shift is this line less the other, so that a positive one is a higher binding energy. Its initial-state part is the change in the depth of the shell's Kohn–Sham level without a hole, and its final-state part is the rest, which is negative where the hole is better screened. Satellites, multiplets and vibrations are left out.", "method": "Plane-wave PAW DFT in VASP 6.6.1, in r²SCAN, HSE06, RPBE and PBEsol, all on that one structure, with a cutoff of 450 eV, real-space projectors, Gaussian smearing of 0.05 eV and a cube 15 Å wide, with the Coulomb kernel cut off. The PAW files are Si_GW, C, H and Cl_GW. Each energy is the difference of two self-consistent total energies, with and without the hole (ΔSCF). The hole is spherical and has no spin, and the rest of the core is frozen. The runs have no spin. The electron leaves the molecule. With a hole the bands' fillings are held, with few or no empty bands, so VASP's warnings of too few bands and of their order are expected. The energy is minimised until a step gains under 3 meV, or for at most 40 steps (twice, if those still gain over 30), in PBEsol from the ground state's orbitals, and then in each other functional from the last one's. That aims at the state which grows out of the ground state, though where the hole pulls an empty level down, electrons can drift into it. Charges are Bader's, from critic2, and count the hole's own. They're only a rough guide to a shift, since a hole makes its atom's basin swell, and the border between two atoms of one element moves easily.", "scale": "The calculation gives only differences, so each functional is made to match one measured line of each element, which no shift depends on: Si 2p3/2 at 107.1 eV in SiH4 gas (our estimate from the 107.3 eV that Ozaki et al., 2016 give for Si 2p, which we take for the doublet's centre); C 1s at 290.84 eV in CH4 gas (as given by Wang and Chong, 2025); Cl 2p3/2 at 207.39 eV in HCl gas (as given by Beach, 1985).", "known_errors": "Our lab check was on free molecules. r²SCAN missed 90 measured shifts between two gases or two atoms of one by 0.14 eV on average, or 7% of their mean size (HSE06 by 0.16 eV, RPBE by 0.21 eV and PBEsol by 0.17 eV), and by 0.8 at most, and had the right sign in 86 of the 86 of 0.2 eV or more. That met our own marks. On the molecules by which we chose the PAW files, r²SCAN's shifts differed on average from those of all-electron PySCF, whose whole core relaxes, by 0.18 eV for Si (7%; 6 molecules; 0.11 eV in the final-state part alone), 0.05 eV for C (1%; 10 molecules; 0.03 eV in the final-state part alone) and 0.09 eV for Cl (3%; 7 molecules; 0.03 eV in the final-state part alone). A line also depends on its structure: bonds 0.02 Å shorter moved one molecule's Hf 4f by 0.22 eV.", "second_code": "PySCF repeated the shifts on the same structures, also with a spherical hole that has no spin, but always in the line's own shell, and with the whole core relaxed. Its r²SCAN has all electrons, scalar relativity (X2C), and Dyall's triple-zeta basis, with its core functions on the hole's atom. That missed 84 of our check's measured shifts by 0.14 eV on average, or 7%, where VASP's r²SCAN missed them by 0.13. Its CCSD(T) correlates the valence of a Hartree–Fock state, in which our own script holds the hole as a fixed potential. It has no relativity, and def2-TZVP, which is uncontracted on the hole's atom. That missed 59 of our check's measured shifts by 0.07 eV on average, or 3%, where VASP's r²SCAN missed them by 0.10.", "lines": [{"line": "Si 2p3/2", "atom": "Si1", "which_is": "Si bonded to 2 C and 2 Cl", "atoms_like_it_with_itself": 1, "bond_lengths_ang": {"C": [1.85, 1.85], "Cl": [2.06, 2.06]}, "binding_energy_eV": {"r²SCAN": 108.06, "HSE06": 108.11, "RPBE": 107.9, "PBEsol": 107.98}, "shifts": [{"from": "free SiH4's Si bonded to 4 H", "eV": {"r²SCAN": 0.96, "HSE06": 1.01, "RPBE": 0.8, "PBEsol": 0.88}, "initial-state_part_in_r²SCAN_eV": 1.55, "final-state_part_in_r²SCAN_eV": -0.59}], "that_shift_in_PySCF": {"eV": {"r²SCAN": 0.82, "CCSD(T)": 0.91}}, "in_r²SCAN": {"bader_charge_without_and_with_the_hole_e": [2.83, 2.0]}}, {"line": "C 1s", "atom": "C2", "which_is": "C bonded to 3 H and Si", "atoms_like_it_with_itself": 2, "bond_lengths_ang": {"H": [1.09, 1.09, 1.09], "Si": [1.85]}, "binding_energy_eV": {"r²SCAN": 290.52, "HSE06": 290.55, "RPBE": 290.48, "PBEsol": 290.57}, "shifts": [{"from": "free CH4's C bonded to 4 H", "eV": {"r²SCAN": -0.32, "HSE06": -0.29, "RPBE": -0.36, "PBEsol": -0.27}, "initial-state_part_in_r²SCAN_eV": 0.54, "final-state_part_in_r²SCAN_eV": -0.86}], "that_shift_in_PySCF": {"eV": {"r²SCAN": -0.31, "CCSD(T)": -0.33}}, "in_r²SCAN": {"bader_charge_without_and_with_the_hole_e": [-0.69, -1.41]}}, {"line": "Cl 2p3/2", "atom": "Cl3", "which_is": "Cl bonded to Si", "atoms_like_it_with_itself": 2, "bond_lengths_ang": {"Si": [2.06]}, "binding_energy_eV": {"r²SCAN": 205.82, "HSE06": 205.81, "RPBE": 205.74, "PBEsol": 205.81}, "shifts": [{"from": "free HCl's Cl bonded to H", "eV": {"r²SCAN": -1.57, "HSE06": -1.58, "RPBE": -1.65, "PBEsol": -1.58}, "initial-state_part_in_r²SCAN_eV": -0.47, "final-state_part_in_r²SCAN_eV": -1.1}], "that_shift_in_PySCF": {"eV": {"r²SCAN": -1.56, "CCSD(T)": -1.46}}, "in_r²SCAN": {"bader_charge_without_and_with_the_hole_e": [-0.77, 0.03]}}], "agreement_of_the_functionals": {"shifts_whose_sign_they_agree_on": 3, "shifts_whose_sign_they_disagree_on": 0, "their_mean_span": "0.13 eV, or 14% of the shifts' mean size"}, "structure": {"about": "In Å. The atoms with lines are numbered.", "atoms": ["Si1 0.00 0.00 0.00", "C2 0.77 -0.04 -1.68", "Cl3 -0.62 -1.90 0.48", "H 0.05 -0.36 -2.43", "H 1.14 0.95 -1.95", "H 1.61 -0.73 -1.69", "C -1.44 1.15 0.15", "H -1.14 2.17 -0.07", "H -1.85 1.12 1.16", "H -2.23 0.86 -0.54", "Cl 1.43 0.56 1.37"]}, "run_times": ["a molecule's ground state and core hole in PySCF, in r²SCAN, 3 runs (11 atoms): 90 to 107 s each on 16 vCPUs (AMD EPYC, Intel Xeon).", "a molecule's ground state and core hole in PySCF, in CCSD(T), 3 runs (11 atoms): 421 to 737 s each on 16 vCPUs (AMD EPYC, Intel Xeon)."]}